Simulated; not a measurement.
{"formula": "FeAmTeO6", "space_group": "P-31c", "property": "refractive index and optical absorption", "method": {"name": "r²SCAN+U by independent particles, moved to HSE06's gap, without excitons, local fields, phonons or spin–orbit coupling", "program": "dft", "known_error": "We have no test on magnets, and in our tests on 54 other crystals with direct gaps over 1.2 eV, it missed the refractive index measured below the gap by 3% on average."}, "notes": ["Spin–orbit coupling, which is left out, splits a partly filled f shell, and may change the gap and this spectrum markedly.", "HSE06 can hold up moments and open a false gap in a compound that is really a metal, as many with one d electron or a mixed valence are.", "The onsets share the error of HSE06's gap. We have no test on such magnets, and in our tests on four magnetic dioxides of actinides HSE06 missed the measured gap by 0.3 eV on average.", "Coordinates of k are in the reciprocal axes of the conventional cell.", "The remaining notes are on the crystal's structure and ground state.", "Nearly all the compounds of Am from which the hull is built are copies of like elements' compounds, so a missing competing phase is likelier than usual.", "A partly filled 5f shell has several states in r²SCAN, and a calculation can end in one that is up to 0.1 eV per atom above the lowest, with another gap and another ranking of the magnetic orders. In our tests against measurement, r²SCAN bound trivalent americium too weakly, by about 0.8 eV for each Am atom, and tetravalent by 0.4. So it can make americium divalent where it really isn't.", "The ground state's moments on americium are the spins alone, without the orbital moments that spin–orbit coupling brings. In trivalent americium, the usual kind, the orbital moment cancels the spin, so americium may really have no moment.", "r²SCAN puts the filled 5f levels of americium too high and the empty ones too low, so the real gap may be much wider than r²SCAN's, as it was by 1.5 to 2 eV in our tests of three dioxides.", "The ground state's two gaps alone don't show whether spin–orbit coupling has inverted the bands.", "With spin–orbit coupling a gap in r²SCAN+U is usually too narrow, unless the bands are inverted, so it needn't be nearer the real one than the gap without.", "r²SCAN+U can choose the wrong magnetic order, or give one to a crystal that really has none."], "caution": "Some of these results are doubtful; see the notes after them.", "values": {"refractive_index_at_long_wavelengths": 2.0, "electronic_permittivity": 3.98, "refractive_index_at_589_nm": 2.07, "refractive_index_at_589_nm_by_polarisation": {"across c": 2.07, "along c": 2.06}, "birefringence_at_long_wavelengths": 0.024, "birefringence_at_589_nm": 0.022, "abbe_number": 13, "onset_of_direct_absorption_at_1_per_μm_eV": 2.84, "onset_above_band_gap_eV": 0.1, "onset_of_direct_absorption_at_10_per_μm_eV": 3.61, "direct_absorption_at_589_nm_per_μm": 0, "efficiency_of_an_ideal_solar_cell_0.5_μm_thick_by_direct_absorption_percent": 6.2}, "structure": {"cell": {"a": 5.2, "c": 10.088}, "sites": [["Fe", "2c", "1/3", "2/3", 0.25], ["Am", "2b", 0, 0, 0], ["Te", "2d", "2/3", "1/3", 0.25], ["O", "12i", 0.0142, 0.3739, 0.6426]], "relaxed_in": "r²SCAN+U (U = 2.5 eV on Fe)", "starting_structure": "a guess, made by putting other elements into another crystal's structure, with its cell estimated from like compounds, by learned potentials and a fit to DFT's volumes"}, "ground_state": {"method": "r²SCAN+U", "program": "dft", "energy_above_hull_meV_per_atom": 0, "magnetic_order": "ferrimagnetic"}, "notes_on_the_results": {"notes": ["Every transition is moved up by 2.22 eV, which makes the least direct gap 2.78 eV, as in HSE06. The band gap in HSE06 is 2.73 eV, and without phonons nothing is absorbed between the two.", "The transition across r²SCAN+U's least direct gap, at a point near k = (0.34, −0.17, 0.36), is forbidden or nearly so: its Kane energy 2|p|²/m is under 0.01 eV. No transition at that point up to 3.0 eV higher has a mean Kane energy of 1 eV.", "The polarisations' onsets lie close together: their spread, from where one reaches 1 per μm to where all do, is 0.06 eV.", "Up to 10 eV, the mean ε₂, smoothed by 0.1 eV, has 6 peaks, of which the lowest in energy and the most prominent are 0.99 at 3.0 eV, 1.5 at 3.9 eV, 4.0 at 8.0 eV and 2.8 at 9.7 eV.", "Sunlight (AM1.5G) offers 3.7 mA/cm² above the band gap of 2.73 eV, of which a film 500 nm thick on a mirror, with no reflection at its front, absorbs 2.8. With only the radiative loss of a perfect absorber with that gap, a film's efficiency would be 6.2%. That is as uncertain as the absorption near the edge.", "The shift exceeds the gap that it corrects, so the strength of the absorption near the edge is uncertain. Where that absorption is strong, the index is uncertain too, even at long wavelengths. In a magnet one shift for all transitions is crude, and those within an ion's own shell, which colour many such crystals, are missing. Its magnetic order, with its orbitals, has less symmetry than the given structure, and so adds to any difference between polarisations. Domains, or warmth, would average that part out. With Am, spin–orbit coupling could lower the edge by anything from almost nothing to about 1.2 eV, and no value from this spectrum is corrected for that. If p, d or f levels of Am and Te form a band edge, spin–orbit coupling mixes them, which can brighten a weak or forbidden transition, though not one that parity forbids. r²SCAN+U misplaces the f levels of Am, so the transitions from or to them are unreliable.", "The order of its spins splits polarisations that the given structure makes alike, so the spread of the onsets is unsure, and the birefringence may owe something to that order.", "The remaining notes are on the crystal's structure and ground state.", "A distortion to a lower symmetry strains the crystal by up to 0.6% and shifts atoms by up to 0.04 Å, which is averaged out in the structure that is given."]}, "run_times": {"this_property": ["HSE06 single point with band energies, 2 runs (18 atoms, 30 k-points, bands at 8 k-points, spin-polarised): 90 min to 1.8 h each on 16 vCPUs.", "PBEsol+U single point, 2 runs (18 atoms, 12 k-points, spin-polarised): 15 to 44 s each on 4 vCPUs (Intel Xeon).", "PBEsol+U search for the lowest filling of the orbitals (18 atoms, 12 k-points, spin-polarised, light settings): 2.7 min on 4 vCPUs (Intel Xeon).", "r²SCAN+U single point with independent-particle optics, 2 runs (18 atoms, 180 k-points, spin-polarised): 85 s (1 k-point for the optics, 58 empty bands) and 14 min (86 empty bands, k·p interpolation between the k-points) on 16 vCPUs (AMD EPYC).", "Together these used 57 vCPU-hours."]}}